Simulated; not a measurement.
{"formula": "AgZn2AlSe4", "space_group": "I-42m", "property": "vacancy", "of": {"defect": "Al vacancy", "charge": 0}, "method": {"name": "r²SCAN supercell, relaxed in a fixed cell", "program": "dft", "known_error": "In 25 pure metals the vacancy's energy was 0.3 eV from the measured one on average and up to 1.1 eV off, and five vacancies other than O's in compounds with a gap were 0.2 to 1.1 eV too low; no alloy or metallic compound was checked, and of magnetic compounds only two oxides, whose O vacancies were 0.3 and 0.9 eV too high."}, "notes": ["It is in a supercell of 64 atoms that repeats every 11.6 Å.", "In the compound the chemical potential of Al is at most its element's, and wherever it is lower, the vacancy costs less by as much.", "Only the neutral defect was calculated, though in a crystal with a gap a charged one may cost less.", "The remaining notes are on the crystal's structure and ground state.", "r²SCAN puts Cu's and Ag's filled d levels too high, so such a compound's gap is typically 0.6 to 1.1 eV too narrow, and can close."], "values": {"formation_energy_with_its_atom_put_in_its_element_eV": 4.79, "the_same_with_no_atom_moved_eV": 5.4, "element_as": "fcc Al (space group Fm-3m)", "change_of_net_moment_muB": 1.0}, "structure": {"cell": {"a": 5.813, "c": 11.202}, "sites": [["Ag", "2a", 0, 0, 0], ["Zn", "4d", 0, 0.5, 0.25], ["Al", "2b", 0, 0, 0.5], ["Se", "8i", 0.2328, 0.2328, 0.3714]], "relaxed_in": "r²SCAN", "starting_structure": "a calculated one, made by putting other elements into a structure from the Materials Project or the Crystallography Open Database and relaxing it with the learned potential PET-OMat"}, "ground_state": {"method": "r²SCAN", "program": "dft", "energy_above_hull_meV_per_atom": 10, "magnetic_order": "none"}, "notes_on_the_results": {"notes": ["Relaxing moves the nearest atoms: 4 Se by 0.18 to 0.45 Å inwards. The distances that shorten by 0.4 Å or more, to under 3.6 Å, are 1 Se–Se from 3.83 to 2.46 Å and 1 Se–Se from 3.83 to 3.27 Å.", "The crystal's gap in r²SCAN is 1.66 eV, and the vacancy leaves 1.0 empty states in it, about 0.5 eV above the valence band. Further empty levels lie down to about 0.2 eV under the conduction band.", "A learned potential (PET-OMat) gave DFT its first guess. It also pushed the atoms around this vacancy to look for other minima, and the lowest that it reached in that way led DFT to the form that counts. Such a search can miss a still lower one. Three further starting structures for DFT had a new bond between two of the vacancy's anions, or one anion moved into the empty site. Those gave no clearly lower form. Also relaxed: the same site from its first guess, 0.20 eV higher (its largest move is Se's 0.35 Å and its shortest new contact is Se–Se at 3.12 Å); the same site from a starting structure with bonded anions, 0.65 eV higher (its largest move is Se's 0.79 Å, its shortest new contact is Se–Se at 2.39 Å and its highest filled level lies about 0.3 eV above the valence band)."]}, "run_times": {"this_property": ["The learned potential PET-OMat, relaxations of a supercell with a vacancy (63 atoms, 1 defect position): 24 s on 16 vCPUs (AMD EPYC).", "r²SCAN relaxation in a fixed cell, 13 runs (9 k-points): from 33 s (63 atoms, 7 steps) to 2.6 min (63 atoms, 14 steps) on 16 vCPUs (AMD EPYC), summing to 14 min.", "r²SCAN single point, 14 runs (63 atoms, spin-polarised): from 26 s to 86 s (both of those: 9 k-points) on 16 vCPUs (AMD EPYC), summing to 12 min.", "r²SCAN single point, 2 runs (8 atoms): 8 s (72 k-points) and 9 s (128 k-points) on 4 vCPUs (Intel Xeon).", "Together these used 6.9 vCPU-hours.", "Its runs, timed or not, include those on the perfect crystal, but not any shared ones behind its element's energy."]}}